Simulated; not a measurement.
{"formula": "LiSr2PtO6", "space_group": "P2_1/c", "property": "orbital make-up of the electronic states", "method": {"name": "r²SCAN, with Löwdin's projections of the states", "program": "our DFT code", "known_error": "In our tests on 61 crystals, our DFT code and VASP agreed within 0.05 eV on a centre and 1 point on a share nine times in ten, but another choice of orbitals often changes a share by 10 to 60% of itself, and typically moves a centre by 0.1 eV, or by 0.3 for an early metal's d and 0.7 for a metal's p."}, "notes": ["Our DFT code projects the states on free atoms' orbitals, made orthogonal by Löwdin's method, and our own script averages over energy, so counts and shares are approximate.", "A shell's centre is the mean energy of the middle 80% of its filled states, over all its element's atoms, and its marks are the means around their 10% and 90% points. Its count includes its share of the bonds, so a formally empty shell has one too.", "What a shell has below the lowest energy that is counted, as in the 2s bands of N, O and F, is left out, so its count can be short.", "Energies are from the Fermi level, and states are counted down to −12 eV. A shell may have gaps between its marks, so its centre is a mean and needn't be a level. Weight in a distant band can pull a mark far out, and the centre too.", "Densities of states are of both spins, and are converged to about 5%, except beside narrow peaks and in dips. Those at the Fermi level are averaged over about 0.1 eV, so beside a steep edge they take in its tail.", "The rest of the states lies in shells that aren't named, such as most elements' outer s, or in no orbital, as between the atoms. Most metals' empty p shells aren't projected on, so their neighbours' counts and shares take in part of that weight.", "The empty d shell of Sr is projected on for the shares, and not for the counts.", "The d shell of Sr is wide enough to take in part of the neighbours' states, so its weight at the Fermi level can be too high.", "These states are calculated without spin–orbit coupling, which would split Pt 5d.", "The remaining notes are on the crystal's structure and ground state.", "Without a U, r²SCAN can turn an insulating oxide or halide with moments into a metal.", "The magnetic orders were compared without spin–orbit coupling, which is strong on Pt, and can change which is lowest.", "r²SCAN can give a metal moments that are too large, or that the real one lacks, and can choose the wrong order."], "values": {"filled_shells": {"Pt 5d": {"electrons_per_atom": 6.8, "centre_eV": -5.99, "lower_mark_eV": -6.7, "upper_mark_eV": -2.0}, "O 2p": {"electrons_per_atom": 5.0, "centre_eV": -2.13, "lower_mark_eV": -5.7, "upper_mark_eV": -0.5}}, "states_at_the_fermi_level_per_eV_per_atom": 0.089, "mean_states_per_eV_per_atom_in_ranges_from_the_fermi_level": {"−1.5 to 0 eV": 0.94, "−0.3 to 0 eV": 0.45, "0 to 0.3 eV": 0.081, "0 to 1.5 eV": 0.2}, "shares_at_the_fermi_level_percent": {"O 2p": 83, "Pt 5d": 12, "Sr 4d": 3, "the rest": 2}, "states_at_the_fermi_level_per_eV_per_atom_of_its_element": {"Sr 4d": 0.012, "Pt 5d": 0.11, "O 2p": 0.12}}, "structure": {"cell": {"a": 5.598, "b": 5.548, "c": 9.648, "beta": 125.42}, "sites": [["Li", "2a", 0, 0, 0], ["Sr", "4e", 0.2513, 0.0167, 0.7493], ["Pt", "2d", 0.5, 0, 0.5], ["O", "4e", 0.2124, 0.0024, 0.2587], ["O", "4e", 0.2639, 0.7215, 0.0245], ["O", "4e", 0.3041, 0.2364, 0.0234]], "relaxed_in": "r²SCAN", "starting_structure": "a calculated one from the Alexandria database"}, "ground_state": {"method": "r²SCAN", "program": "our DFT code", "energy_above_hull_meV_per_atom": 54, "magnetic_order": "antiferromagnetic"}, "notes_on_the_results": {"notes": ["Within 1.5 eV of the Fermi level the density of states, per eV and atom and averaged over about 0.1 eV, is highest (1.30) at −0.35 eV. It stays above half of that from −1.68 to −0.23 eV, which reaches beyond those 1.5 eV. Within 1.5 eV of the Fermi level it is lowest (0.000) at the upper end of that range."]}, "run_times": {"this_property": ["Our DFT code, r²SCAN single point with density of states, 2 runs (40 atoms, 5×5×5 k-mesh, 9×9×9 k-mesh for the density of states, spin-polarised): 13 to 15 min each on 16 vCPUs (Intel Xeon).", "Of these, the runs added for the analysis of the shells (methods run: r²SCAN) used 3.5 vCPU-hours.", "Of these, the runs added for the analysis of the Fermi level (methods run: r²SCAN) used 3.9 vCPU-hours.", "A calculation may also rest on runs that weren't added for it."]}}